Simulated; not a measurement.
{"formula": "LaCuAlGe2", "space_group": "I-4m2", "property": "plasma frequency and Fermi velocity", "method": {"name": "r²SCAN", "program": "The DFT code and BoltzTraP2 26.3.1", "known_error": "In our tests on 28 metals, its plasma frequencies missed the measured ones by 13% in the median and were mostly too high, most of all in the magnets Fe and FeSn, at 1.7 and 2.6 times the measured."}, "notes": ["BoltzTraP2 interpolated the bands from 525 irreducible k-points. The sums over the Fermi surface are at 300 K, without spin–orbit coupling. The plasma frequency is Drude's, unscreened. All electrons are taken to have one mean free path λ, which isn't calculated. Correlations that make electrons heavier are left out."], "structure": {"cell": {"a": 4.123, "c": 11.381}, "sites": [["La", "2a", 0, 0, 0], ["Cu", "2c", 0, 0.5, 0.25], ["Al", "2d", 0, 0.5, 0.75], ["Ge", "4e", 0, 0, 0.3802]], "relaxed_in": "r²SCAN", "starting_structure": "a calculated one from the Alexandria database"}, "values": {"plasma_frequency_eV": 4.65, "rms_fermi_velocity_1e5_m_per_s": 6.23, "resistivity_times_mean_free_path_1e-16_ohm_m2": 15.8, "lowest_plasma_frequency_eV": 3.82, "highest_plasma_frequency_eV": 5.96, "resistivity_times_mean_free_path_along_best_axis_1e-16_ohm_m2": 10.7, "resistivity_times_mean_free_path_along_worst_axis_1e-16_ohm_m2": 20.8}, "ground_state": {"method": "r²SCAN", "program": "dft", "energy_above_hull_meV_per_atom": 54, "magnetic_order": "none"}, "notes_on_the_results": {"notes": ["The plasma frequency is 3.82 eV in the ab plane and 5.96 along c, with a root mean square of 4.65. On their own k-mesh, these sums have 0.41 states per eV and atom at the Fermi level.", "The resistivity times λ is 20.8 × 10⁻¹⁶ Ω m² in the ab plane and 10.7 along c, with a harmonic mean of 15.8."]}, "run_times": {"this_property": ["r²SCAN single point with band energies, 4 runs (5 atoms, 512 k-points): from 11 s (bands at 87 k-points) to 27 s (bands at 320 k-points) on 4 vCPUs (AMD EPYC), summing to 78 s.", "r²SCAN single point with band energies (5 atoms, 512 k-points, bands at 525 k-points): 13 s on 16 vCPUs (AMD EPYC).", "BoltzTraP2, band interpolation and Boltzmann transport, 3 runs (5 atoms, 3 bands): from 7 s (525 irreducible k-points) to 11 s (187 irreducible k-points) on 4 vCPUs (AMD EPYC), summing to 27 s.", "Together these used 10 vCPU-minutes."]}}